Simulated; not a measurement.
{"formula": "Mn4CuGaC2", "space_group": "P-6m2", "property": "electric field gradients and quadrupole couplings", "method": {"name": "r²SCAN", "program": "dft", "known_error": "In our tests on 74 crystals, none a known magnet or with a U, 83 quadrupole couplings lay typically 10% from the measured ones, but small ones can be far off, and in four salts with nearly degenerate d orbitals Fe's Mössbauer splittings were mostly 1.6 to 3 times too large."}, "notes": ["The gradients are for atoms at rest. Vzz is the tensor's principal value of largest size. A coupling is the size of eQVzz/h, for the isotope's tabulated quadrupole moment Q (Stone, IAEA, INDC(NDS)-0833, 2021). A site's number counts its element's sites in the structure's order.", "The gradients are those of the magnetic state, whose order, uneven filling of the orbitals or slight distortion can give a site a gradient or an asymmetry that the structure's symmetry forbids. Where it makes a site's atoms differ, the largest is given. An NQR line leaves out the hyperfine field of that order, which would split it.", "The remaining notes are on the crystal's structure and ground state.", "r²SCAN can give a metal moments that are too large, or that the real one lacks, and can choose the wrong order."], "caution": "Some of these results are doubtful; see the notes after them.", "structure": {"cell": {"a": 2.863, "c": 12.549}, "sites": [["Mn", "2g", 0, 0, 0.3352], ["Mn", "2h", "1/3", "2/3", 0.1621], ["Cu", "1a", 0, 0, 0], ["Ga", "1d", "1/3", "2/3", 0.5], ["C", "2i", "2/3", "1/3", 0.2491]], "relaxed_in": "r²SCAN", "starting_structure": "a calculated one from the Open Quantum Materials Database"}, "values": {"sites": {"Mn1": {"Vzz_1e21_V_per_m2": -0.29, "asymmetry": 0.0, "isotope": "55Mn", "quadrupole_coupling_size_MHz": 2.28, "highest_NQR_line_MHz": 0.685}, "Mn2": {"Vzz_1e21_V_per_m2": 1.18, "asymmetry": 0.0, "isotope": "55Mn", "quadrupole_coupling_size_MHz": 9.4, "highest_NQR_line_MHz": 2.82}, "Cu": {"Vzz_1e21_V_per_m2": -5.46, "asymmetry": 0.0, "Vzz_axis": "along c", "isotope": "63Cu", "quadrupole_coupling_size_MHz": 29.1, "highest_NQR_line_MHz": 14.5}, "Ga": {"Vzz_1e21_V_per_m2": -9.76, "asymmetry": 0.0, "isotope": "69Ga", "quadrupole_coupling_size_MHz": 40.4, "highest_NQR_line_MHz": 20.2}, "C": {"Vzz_1e21_V_per_m2": 0.34, "asymmetry": 0.0}}}, "ground_state": {"method": "r²SCAN", "program": "dft", "energy_above_hull_meV_per_atom": 58, "magnetic_order": "antiferromagnetic"}, "notes_on_the_results": {"notes": ["By Löwdin's projections, Cu's d orbitals hold 9.73 electrons, and dxy + dx²−y² − (dxz + dyz)/2 − dz² is +0.04, with z along the axis of Vzz. These counts move charge from anions to cations, so they compare only between sites with like neighbours, and to about 0.03 electron. A positive imbalance makes Vzz more positive, but uneven p orbitals, which aren't counted, often outweigh it.", "At Mn1, Mn2, Ga and C, a coarser mesh of k-points may change the gradient by up to a quarter, or by 0.04 × 10²¹ V/m² where it is small."]}, "run_times": {"this_property": ["r²SCAN single point with electric field gradients, 2 runs (16 atoms, spin-polarised): 49 s (578 k-points) and 73 s (1,452 k-points) on 16 vCPUs (AMD EPYC).", "r²SCAN single point (16 atoms, 578 k-points, spin-polarised): 52 s on 16 vCPUs (AMD EPYC).", "Together these used 46 vCPU-minutes."]}}